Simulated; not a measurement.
{"material": "amorphous SiO₂/largely crystalline HfO₂ with an oxide layer of 75% La and 25% Mg", "family": "dipole layers between amorphous silica and largely crystalline hafnia", "design": {"dopant": "La", "codopant": "Mg", "share": 25}, "added_cations_1e14_per_cm2": {"La": 5.44, "Mg": 1.81}, "method": "Learned potentials made this structure. NEP89 quenched the two films, and PET-MAD relaxed them, and then, with every mass set to 25 u, melted the middle of the stack at 5000 K, held it at 3200 K for 4.5 ps, cooled it to 1400 K in 9 ps and then to 100 K, and relaxed it. r²SCAN at 500 eV (PAW, Γ point, dipole correction) then relaxed it for up to 12 steps, towards 0.12 eV/Å. Atoms tagged 0 stayed where the potentials put them, and those tagged 2 moved as one body. The undoped stacks' and crystalline oxides' values were calculated beforehand in the DFT code, with the same PAW files. A threshold shift is the vacuum step of a blank, which is the same stack with a layer of HfO₂, less this stack's.", "check_against_measurements": "This method missed its check: for six elements, differences between mean shifts were 0.32 V off, where 0.25 was allowed and predicting no change gives 0.44. That supports a large change's direction, and not its size. The other quantities are unchecked.", "limits": "There is no silicon channel, gate metal or fixed charge, and the layer was put at the interface by hand. The potentials have no explicit long-range electrostatics. PET-MAD's energies favour large dipoles more than r²SCAN's do, so it probably exaggerates differences between layers. The slab's free faces can set its gap. The melt's height is fixed by an assumed volume for each oxide, which the added thickness mostly repeats.", "note": "This is one small glass. Its step scatters from glass to glass by 0.6 to 1.2 V, depending on the layer, so only the mean of many is a prediction. A state's shares are as the DFT code divides it among the atoms, and another division would give other shares.", "zero_of_the_shifts": "The blank only adds HfO₂ to HfO₂, which should shift nothing, yet its vacuum step lies 0.26 ± 0.05 V from that of the stack with no layer, for an unknown cause. So the zero of these shifts is unsure by about that much, and those from the blank were mostly more negative than the measured ones.", "threshold_shift_of_all_cells_V": {"mean": -0.544, "standard_error": 0.069, "cells": 126, "mean_from_the_stack_with_no_layer": -0.279}, "r2SCAN": {"vacuum_step_hafnia_less_silica_eV": -0.538, "slab_gap_eV": 3.992, "highest_filled_state_shares": {"O": 0.94, "Si": 0.02, "Hf": 0.02, "La": 0.0, "Mg": 0.01}, "lowest_empty_state_shares": {"O": 0.45, "Si": 0.07, "Hf": 0.0, "La": 0.47, "Mg": 0.01}, "threshold_shift_V": -0.478, "largest_force_left_eV_per_angstrom": 0.083, "dopants": {"La": {"effective_coordination_number": 5.04, "oxygen_bond_angstrom": 2.415, "share_of_its_oxygens_on_Si": 0.6, "share_of_its_oxygens_on_Hf": 0.44}, "Mg": {"effective_coordination_number": 4.08, "oxygen_bond_angstrom": 1.986, "share_of_its_oxygens_on_Si": 0.67, "share_of_its_oxygens_on_Hf": 0.33}}, "Si_O_Si_bridges": 39, "oxygens_on_one_Si": 18, "O_O_bonds": 0}, "structure_from_the_learned_potentials": {"cell_angstrom": [10.5, 10.5, 29.0], "elements": "O Si O O O Si Si Si Si O O Si O O O O Si O O O O O O Si O Si O O O O O Si O O O O Si O O Si O O Si O Si Si O O O Si Si Si Si O Si Si O Si O O O Si Si O O O O O O O O O O Hf O O O Hf Hf Hf O O O Hf O O O O Hf Hf Hf Hf O Hf Hf O O O O O Hf Hf O O O Hf Hf Hf O O O O O O O Hf O O O O O O O Hf O O Hf Hf Hf O O Hf O O O O Hf O O O O O O Hf O La La O Mg O La La La O Mg O O O O O La O O", "tags": "1001110111111100000110001101011101111010101110000101000111010000011100012222111221212111111121221122212122212222111211122112121221112211221122121111111111111111111", "positions_angstrom": [[6.306, 7.747, 11.653], [4.524, 10.298, 5.748], [1.972, 4.996, 6.293], [3.26, 10.497, 9.694], [3.731, 7.366, 11.394], [5.058, 2.238, 13.725], [3.104, 3.962, 6.864], [9.053, 10.494, 13.72], [6.566, 9.092, 12.517], [0.648, 8.359, 10.412], [9.867, 3.876, 10.691], [0.164, 5.296, 13.606], [5.922, 3.117, 12.64], [8.772, 1.022, 12.294], [4.598, 0.019, 7.385], [3.506, 0.895, 5.084], [0.924, 6.164, 6.759], [7.426, 4.479, 6.141], [9.435, 8.549, 8.457], [6.039, 1.502, 14.722], [6.632, 10.307, 11.452], [1.912, 10.171, 6.689], [0.801, 6.593, 8.328], [9.848, 1.529, 6.092], [1.266, 2.093, 11.417], [8.683, 6.218, 15.438], [3.828, 8.836, 5.523], [7.182, 5.769, 15.324], [4.62, 3.964, 6.197], [2.699, 9.304, 13.299], [5.148, 6.303, 9.513], [10.329, 7.503, 9.363], [3.237, 8.404, 8.042], [7.062, 2.163, 10.489], [1.7, 6.562, 20.282], [3.99, 3.241, 14.409], [3.939, 10.197, 13.844], [7.57, 10.186, 7.341], [9.426, 6.331, 13.94], [2.565, 8.672, 6.568], [1.163, 5.598, 12.295], [9.697, 3.078, 6.498], [6.3, 3.46, 11.128], [7.902, 9.287, 13.454], [5.063, 7.577, 10.543], [2.15, 1.126, 5.967], [9.974, 0.565, 7.405], [9.91, 5.659, 6.375], [6.497, 2.114, 6.728], [4.809, 4.803, 9.136], [7.138, 0.727, 6.157], [7.784, 0.795, 10.948], [8.919, 4.444, 6.846], [8.658, 4.427, 8.465], [4.135, 9.626, 8.67], [8.78, 4.867, 10.026], [5.275, 8.839, 9.529], [3.767, 4.138, 15.747], [6.092, 4.233, 8.343], [3.667, 10.428, 15.398], [2.488, 2.455, 6.863], [8.942, 10.105, 8.223], [6.124, 3.7, 6.799], [1.508, 7.546, 6.085], [8.492, 1.073, 5.312], [7.346, 4.678, 10.836], [8.698, 0.244, 9.728], [9.298, 6.409, 10.039], [3.309, 4.565, 8.329], [6.03, 0.002, 5.212], [0.724, 1.404, 5.235], [4.797, 3.86, 10.478], [3.622, 2.71, 22.098], [5.372, 3.827, 22.379], [0.125, 5.237, 21.897], [5.365, 5.198, 23.848], [3.689, 1.947, 18.287], [7.227, 0.223, 19.675], [7.262, 5.18, 19.731], [7.125, 1.244, 23.489], [7.123, 10.487, 21.907], [6.78, 1.258, 17.711], [1.871, 10.447, 23.861], [5.591, 2.744, 18.384], [7.119, 7.961, 22.09], [5.456, 9.422, 20.202], [1.871, 9.32, 20.262], [1.298, 5.763, 14.713], [2.059, 7.911, 18.715], [3.645, 0.346, 19.764], [0.079, 5.337, 19.806], [1.802, 2.713, 18.239], [3.61, 5.238, 21.897], [1.106, 5.633, 16.698], [8.876, 3.825, 22.382], [8.869, 5.2, 23.849], [3.983, 5.686, 15.283], [5.273, 4.255, 20.039], [8.877, 10.448, 23.859], [5.372, 10.448, 23.862], [5.37, 9.078, 22.389], [3.405, 5.386, 19.84], [3.619, 10.486, 21.905], [0.243, 6.749, 18.258], [0.124, 2.71, 22.1], [3.616, 6.489, 23.483], [1.873, 3.828, 22.386], [0.093, 0.135, 19.763], [0.124, 10.488, 21.901], [0.118, 7.962, 22.093], [5.376, 2.39, 23.908], [1.865, 7.641, 23.912], [8.948, 4.115, 20.335], [7.333, 3.824, 18.275], [1.754, 1.312, 19.782], [3.624, 1.241, 23.489], [8.837, 7.622, 16.358], [6.346, 6.464, 18.449], [8.913, 9.328, 20.229], [1.875, 2.39, 23.916], [5.37, 7.638, 23.911], [1.905, 3.962, 20.168], [0.27, 4.076, 18.165], [7.117, 6.491, 23.478], [0.1, 10.127, 13.626], [7.115, 5.236, 21.893], [5.372, 8.235, 18.472], [8.87, 9.078, 22.385], [0.124, 1.239, 23.489], [8.776, 6.565, 19.684], [1.818, 7.778, 16.565], [9.048, 8.046, 18.332], [7.126, 2.712, 22.095], [8.866, 7.64, 23.909], [0.192, 9.313, 18.207], [3.542, 9.518, 18.272], [1.868, 9.078, 22.386], [3.618, 7.961, 22.098], [4.127, 1.073, 12.964], [4.938, 3.975, 16.869], [1.869, 5.198, 23.859], [8.874, 2.391, 23.915], [8.984, 1.263, 19.292], [0.118, 6.492, 23.482], [9.611, 5.096, 16.226], [3.001, 6.917, 13.544], [1.358, 9.94, 15.89], [3.934, 7.26, 19.435], [10.028, 2.587, 12.221], [8.723, 0.619, 15.172], [1.716, 4.05, 10.713], [8.985, 2.662, 17.064], [1.689, 10.204, 11.28], [7.278, 9.23, 18.233], [5.678, 6.093, 16.394], [2.649, 5.616, 18.022], [5.374, 8.12, 16.513], [0.64, 1.442, 17.271], [2.293, 3.745, 16.37], [5.327, 9.274, 13.589], [6.517, 10.104, 15.892], [10.229, 3.767, 13.654], [5.522, 1.411, 19.979]]}, "structure_after_r2SCAN": {"cell_angstrom": [10.5, 10.5, 29.0], "elements": "O Si O O O Si Si Si Si O O Si O O O O Si O O O O O O Si O Si O O O O O Si O O O O Si O O Si O O Si O Si Si O O O Si Si Si Si O Si Si O Si O O O Si Si O O O O O O O O O O Hf O O O Hf Hf Hf O O O Hf O O O O Hf Hf Hf Hf O Hf Hf O O O O O Hf Hf O O O Hf Hf Hf O O O O O O O Hf O O O O O O O Hf O O Hf Hf Hf O O Hf O O O O Hf O O O O O O Hf O La La O Mg O La La La O Mg O O O O O La O O", "tags": "1001110111111100000110001101011101111010101110000101000111010000011100012222111221212111111121221122212122212222111211122112121221112211221122121111111111111111111", "positions_angstrom": [[6.432, 7.736, 11.537], [4.524, 10.298, 5.748], [1.972, 4.996, 6.293], [3.301, 10.516, 9.687], [3.814, 7.583, 11.366], [5.25, 2.212, 13.638], [3.104, 3.962, 6.864], [9.178, 10.481, 13.584], [6.677, 9.067, 12.423], [0.667, 8.353, 10.392], [9.898, 3.889, 10.65], [0.369, 5.296, 13.414], [6.058, 3.181, 12.6], [8.8, 1.043, 12.237], [4.598, 0.019, 7.385], [3.506, 0.895, 5.084], [0.924, 6.164, 6.759], [7.426, 4.479, 6.141], [9.435, 8.549, 8.457], [6.292, 1.499, 14.581], [6.671, 10.314, 11.398], [1.912, 10.171, 6.689], [0.801, 6.593, 8.328], [9.848, 1.529, 6.092], [1.243, 1.993, 11.31], [8.892, 6.272, 15.207], [3.828, 8.836, 5.523], [7.384, 5.863, 15.044], [4.62, 3.964, 6.197], [2.811, 9.379, 13.345], [5.112, 6.308, 9.516], [10.335, 7.505, 9.357], [3.237, 8.404, 8.042], [7.084, 2.184, 10.421], [1.95, 6.543, 20.055], [4.12, 3.137, 14.318], [4.126, 10.225, 13.775], [7.57, 10.186, 7.341], [9.676, 6.383, 13.73], [2.565, 8.672, 6.568], [1.342, 5.588, 12.098], [9.697, 3.078, 6.498], [6.354, 3.49, 11.074], [8.023, 9.275, 13.344], [5.137, 7.631, 10.485], [2.15, 1.126, 5.967], [9.974, 0.565, 7.405], [9.91, 5.659, 6.375], [6.497, 2.114, 6.728], [4.812, 4.809, 9.132], [7.138, 0.727, 6.157], [7.802, 0.824, 10.904], [8.919, 4.444, 6.846], [8.658, 4.427, 8.465], [4.135, 9.626, 8.67], [8.813, 4.888, 10.012], [5.349, 8.854, 9.432], [3.967, 4.105, 15.604], [6.092, 4.233, 8.343], [3.921, 10.509, 15.325], [2.488, 2.455, 6.863], [8.942, 10.105, 8.223], [6.124, 3.7, 6.799], [1.508, 7.546, 6.085], [8.492, 1.073, 5.312], [7.37, 4.719, 10.793], [8.725, 0.262, 9.706], [9.294, 6.434, 10.028], [3.309, 4.565, 8.329], [6.03, 0.002, 5.212], [0.724, 1.404, 5.235], [4.824, 3.856, 10.464], [3.868, 2.698, 21.852], [5.618, 3.815, 22.134], [0.371, 5.225, 21.652], [5.611, 5.186, 23.603], [3.916, 1.935, 18.094], [7.464, 0.206, 19.456], [7.504, 5.153, 19.495], [7.371, 1.232, 23.243], [7.369, 10.475, 21.661], [7.016, 1.228, 17.522], [2.117, 10.436, 23.615], [5.822, 2.717, 18.191], [7.366, 7.949, 21.844], [5.692, 9.408, 19.968], [2.091, 9.295, 20.017], [1.527, 5.699, 14.515], [2.314, 7.892, 18.49], [3.889, 0.328, 19.542], [0.305, 5.343, 19.576], [2.03, 2.706, 18.101], [3.856, 5.226, 21.652], [1.304, 5.614, 16.498], [9.122, 3.814, 22.136], [9.115, 5.188, 23.604], [4.209, 5.63, 15.092], [5.521, 4.232, 19.807], [9.124, 10.436, 23.613], [5.619, 10.437, 23.616], [5.616, 9.067, 22.144], [3.656, 5.381, 19.602], [3.865, 10.474, 21.66], [0.485, 6.764, 18.042], [0.371, 2.699, 21.854], [3.862, 6.477, 23.237], [2.119, 3.816, 22.14], [0.347, 0.135, 19.504], [0.37, 10.476, 21.656], [0.364, 7.95, 21.847], [5.622, 2.379, 23.663], [2.111, 7.629, 23.667], [9.196, 4.104, 20.089], [7.564, 3.798, 18.041], [2.009, 1.306, 19.632], [3.87, 1.229, 23.243], [9.041, 7.674, 16.125], [6.572, 6.428, 18.221], [9.174, 9.308, 19.971], [2.121, 2.378, 23.67], [5.616, 7.626, 23.665], [2.152, 3.956, 19.924], [0.499, 4.082, 17.939], [7.363, 6.479, 23.232], [0.212, 10.106, 13.421], [7.361, 5.225, 21.648], [5.612, 8.196, 18.259], [9.116, 9.067, 22.14], [0.37, 1.228, 23.244], [9.005, 6.545, 19.428], [2.05, 7.754, 16.285], [9.293, 8.046, 18.104], [7.372, 2.7, 21.85], [9.112, 7.629, 23.664], [0.435, 9.301, 17.949], [3.769, 9.499, 18.05], [2.114, 9.067, 22.14], [3.864, 7.95, 21.853], [4.349, 1.052, 12.845], [5.158, 3.965, 16.7], [2.115, 5.187, 23.614], [9.12, 2.379, 23.67], [9.209, 1.256, 19.106], [0.364, 6.481, 23.237], [9.798, 5.156, 16.024], [3.192, 6.981, 13.518], [1.584, 9.934, 15.711], [4.184, 7.25, 19.243], [10.063, 2.584, 12.135], [8.932, 0.612, 15.043], [1.788, 3.936, 10.625], [9.206, 2.61, 16.877], [1.735, 10.145, 11.284], [7.5, 9.2, 18.014], [5.909, 6.061, 16.184], [2.881, 5.658, 17.797], [5.56, 8.084, 16.308], [0.839, 1.401, 17.2], [2.494, 3.743, 16.23], [5.444, 9.222, 13.5], [6.733, 10.065, 15.73], [10.416, 3.775, 13.517], [5.762, 1.401, 19.781]]}, "run_times": ["melt and quench of 2 cells with the learned potential PET-MAD, 64 runs (163 atoms): 2,056 to 5,463 s each on 4 vCPUs (AMD EPYC, Intel Xeon).", "r²SCAN relaxation, 126 runs (163 atoms): 130 to 1,142 s each on 16 vCPUs (AMD EPYC, Intel Xeon).", "HSE06 single point, 4 runs (163 atoms): 418 to 1,018 s each on 16 vCPUs (AMD EPYC, Intel Xeon)."]}